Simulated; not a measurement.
{"property": "binding energies and charge levels of a defect pair", "host": "polar orthorhombic HfO₂", "formula": "HfO2", "space_group": "Pca2_1", "defect": "La on a site of Hf next to Y on a site of Hf", "symbol": "La_Hf–Y_Hf", "method": "The defects' values and the gaps are calculated by DFT, and not measured. The main ones are the hybrid HSE06's, with PBE0's and r²SCAN's beside them where those were obtained. The program is the DFT code, a plane-wave PAW code, at 420 eV, with one mean-value k-point in each supercell. In every functional the cell is held at r²SCAN's lattice, and the host's sites and the distances between them are r²SCAN's. At each charge r²SCAN relaxed many starts in the small cell (sites, bonds made or broken, spins and random moves), and the best of those in the main cell. HSE06 then relaxed the best few at the charges that might be stable, with further starts where a carrier might settle on one atom. PBE0, whose gap is wider, relaxed HSE06's lowest states again. Charged cells have Kumagai and Oba's correction (Phys. Rev. B 89, 195205), by our own code, with the static permittivity. Band edges are the perfect crystal's in the same functional, a hybrid's from a coarse mesh plus r²SCAN's change to a fine one, and they aren't shifted to the measured gap. As a check of the size, r²SCAN's lowest structures were relaxed again in the large cell. There is no spin–orbit coupling, dispersion term or vibrational energy. Each run's spin is collinear and fixed. Open shells with no net spin were tried only on dangling bonds in a covalent crystal, or where some moments had turned over by themselves. Holes on separate anions were mostly tried only with parallel spins, so their net spin is undecided.", "known_error": "Against 60 measured levels of pairs, most of them in Si and none a deep one in an oxide, this method's HSE06 missed by 0.09 eV on average and by at most 0.42, so close levels or spins may be in the wrong order, and 14 of the 60 came out metastable or at or beyond a band's edge. Against 18 measured binding energies HSE06 missed by 0.21 eV on average and by at most 0.74, nearly always binding too strongly. Other functionals' values weren't checked against measurements. Levels in wide-gap oxides and nitrides are probably less sure, since they move with the share of exact exchange. The large cell moved about 95% of r²SCAN's levels and bindings by 0.09 eV or less, though it tends to move a layered host's further. Searching 61 defects again, with three times the random moves, found a lower state in HSE06 for 5 of them, by 0.2 to 0.5 eV, and at 7 of 183 stable charges.", "definitions": "The two parts are nearest neighbours of their kinds of site, and an interstitial lies beside its partner or on an atom beside it. A binding energy is the separate parts' energy less the pair's, so it's positive where they attract. At a fixed charge the parts share it in the cheapest way that their counted states allow, which may leave a hole (h⁺) or an electron (e⁻) to the crystal. At a given Fermi level each has its own stable charge, and electrons come and go at that level. A neutral defect is the lowest of its neutral state and its charged ones with their carriers given to the crystal, at the band's edge or self-trapped. Each charge has the lowest sites, shape and spin that were found for it, so a level may join states on unlike sites. Levels are thermodynamic. Stable charges, structures and unlabelled values are HSE06's. A level at or just beyond an edge is of a localised state, and may lie inside the real gap, above all where HSE06's is too narrow. Another functional's values are for the same charges, from its own valence band, and may lie outside its own gap. They're left out where no such state was obtained in it, or its lowest isn't counted. A state isn't counted if a carrier has over 30% of its weight spread on the far half of the atoms, so shallow, hydrogen-like levels are missing, and such a donor or acceptor shows as charged across the gap. Nor is one in which the host breaks down at an extreme charge, by joining its anions with more holes than the parts bring or by further atoms leaving their sites, though most that have a milder charge's shape do count, as do most pairs with v_O at +2. Such states weren't searched in full. A state's energy is its cell's less the perfect cell's, with its electrons exchanged at the valence band's top and no reservoir for its atoms. Its nearest atoms are in Å from its middle. An atom's moment is the spin in its share of the cell, which can be a neighbour's dangling bond's. A small v is a vacancy.", "notes_with_values_in_HSE06_unless_they_name_another_method": ["At charges of +5 and above the search is much less sure in this polar host. In HSE06, like defects in polar HfO₂ and Hf₀.₅Zr₀.₅O₂ differed there by up to 2 eV.", "Some of these results are doubtful; see the notes after them."], "band_gap_eV": {"HSE06": 6.08, "PBE0": 6.85, "r2SCAN": 4.94}, "binding_energies": {"at_fixed_charge": [{"reaction": "La_Hf(+1) + Y_Hf(+1) → La_Hf–Y_Hf(+2)", "doubt": "Undecided, since in HSE06 it would move by -0.7 eV with the rearranged states that aren't counted.", "binding_eV": {"HSE06": 0.68, "PBE0": 0.69, "r2SCAN": 0.17, "r2SCAN_in_the_large_cell": 0.17}}, {"reaction": "La_Hf(+1) + Y_Hf(0) → La_Hf–Y_Hf(+1)", "doubt": "Undecided, since in HSE06 it would move by -0.5 eV with the rearranged states that aren't counted.", "binding_eV": {"HSE06": 0.71, "PBE0": 0.72, "r2SCAN": 0.21, "r2SCAN_in_the_large_cell": 0.24}}, {"reaction": "La_Hf(0) + Y_Hf(0) → La_Hf–Y_Hf(0)", "doubt": "Undecided, since in HSE06 it would move by -0.5 eV with the rearranged states that aren't counted.", "binding_eV": {"HSE06": 0.74, "PBE0": 0.75, "r2SCAN": 0.26, "r2SCAN_in_the_large_cell": 0.29}}, {"reaction": "La_Hf(-1) + Y_Hf(-1) → La_Hf–Y_Hf(-2)", "binding_eV": {"HSE06": -0.12, "PBE0": -0.12, "r2SCAN": -0.12, "r2SCAN_in_the_large_cell": -0.11}}], "by_fermi_level_in_HSE06": [{"fermi_level": "the host's own trapped hole's", "reaction": "La_Hf(+2) + Y_Hf(+1) + e⁻ → La_Hf–Y_Hf(+2)", "doubt": "Undecided, since in HSE06 it would move by -0.7 eV with the rearranged states that aren't counted.", "binding_eV": {"HSE06": 0.59}}, {"fermi_level": "mid-gap", "reaction": "La_Hf(-1) + Y_Hf(-1) → La_Hf–Y_Hf(-2)", "binding_eV": {"HSE06": -0.12}}, {"fermi_level": "the conduction band's bottom", "reaction": "La_Hf(-1) + Y_Hf(-1) → La_Hf–Y_Hf(-2)", "binding_eV": {"HSE06": -0.12}}], "between_neutral_defects_in_HSE06": {"binding_eV": {"HSE06": 0.74}, "with_their_carriers_in_the_crystal": []}}, "stable_charges_in_HSE06": [2, 1, 0, -2], "charge_transition_levels": [{"transition": "(+2/+1)", "above_valence_band_eV": {"HSE06": 0.42, "PBE0": 0.8, "r2SCAN": -0.16, "r2SCAN_in_the_large_cell": -0.17}, "below_conduction_band_in_HSE06_eV": 5.67}, {"transition": "(+1/0)", "above_valence_band_eV": {"HSE06": 0.56, "PBE0": 0.94, "r2SCAN": -0.05, "r2SCAN_in_the_large_cell": -0.04}, "below_conduction_band_in_HSE06_eV": 5.53}, {"transition": "(0/-2)", "above_valence_band_eV": {"HSE06": 1.1, "PBE0": 1.48, "r2SCAN": 0.27, "r2SCAN_in_the_large_cell": 0.29}, "below_conduction_band_in_HSE06_eV": 4.99}], "levels_of_metastable_charges_between": [{"transition": "(0/-1)", "above_valence_band_eV": {"HSE06": 1.33, "r2SCAN": 0.3}, "below_conduction_band_in_HSE06_eV": 4.76}, {"transition": "(-1/-2)", "above_valence_band_eV": {"HSE06": 0.87, "r2SCAN": 0.25}, "below_conduction_band_in_HSE06_eV": 5.22}], "parts_alone": {"La_Hf": {"stable_charges_in_HSE06": [2, 1, 0, -1], "charge_transition_levels": [{"transition": "(+2/+1)", "above_valence_band_eV": {"HSE06": 0.38, "PBE0": 0.76, "r2SCAN": -0.21, "r2SCAN_in_the_large_cell": -0.18}, "below_conduction_band_in_HSE06_eV": 5.7}, {"transition": "(+1/0)", "above_valence_band_eV": {"HSE06": 0.59, "PBE0": 0.97, "r2SCAN": 0.0, "r2SCAN_in_the_large_cell": 0.01}, "below_conduction_band_in_HSE06_eV": 5.5}, {"transition": "(0/-1)", "above_valence_band_eV": {"HSE06": 0.75, "PBE0": 1.13, "r2SCAN": 0.15, "r2SCAN_in_the_large_cell": 0.16}, "below_conduction_band_in_HSE06_eV": 5.34}]}, "Y_Hf": {"stable_charges_in_HSE06": [1, 0, -1], "charge_transition_levels": [{"transition": "(+1/0)", "above_valence_band_eV": {"HSE06": 0.45, "PBE0": 0.83, "r2SCAN": -0.12, "r2SCAN_in_the_large_cell": -0.1}, "below_conduction_band_in_HSE06_eV": 5.64}, {"transition": "(0/-1)", "above_valence_band_eV": {"HSE06": 0.59, "PBE0": 0.96, "r2SCAN": 0.01, "r2SCAN_in_the_large_cell": 0.03}, "below_conduction_band_in_HSE06_eV": 5.5}]}}, "states": [{"method": "HSE06", "charge": 2, "stable_for_fermi_levels_eV": [0.0, 0.42], "net_spin_μB": 2, "structure": "One La lies on a 7-fold site of Hf, with 9 O at 2.29 to 3.21 Å. One Y lies on a 7-fold site of Hf, with 7 O at 2.12 to 2.34 Å. Those two atoms are 3.69 Å apart. Of the host's other atoms, these have drawn together: O–O from 2.52 to 1.45 Å and Hf–O from 3.25 to 2.29 Å. Its largest moments, in μB, are 0.64 on O, 0.55 on O, 0.39 on O and 0.30 on O.", "energy_eV": {"HSE06": 21343.036}, "of_which_Kumagai_Oba_correction_eV": 0.081, "nearest_atoms": ["La 0.07 -1.27 1.34", "Y -0.07 1.27 -1.34", "O 0.70 -0.66 -1.75", "O 1.50 2.32 -2.48", "O -1.32 2.72 -2.42", "O -1.04 1.09 0.67", "O -1.96 0.17 -1.92", "O 1.28 2.28 0.18", "O -1.29 -2.51 2.71", "O -1.29 2.46 0.26", "O -1.50 -2.52 0.04", "O 1.32 -2.87 0.08", "O 2.18 -0.34 0.58", "O 0.98 -0.21 3.34", "O 1.40 -2.78 2.71", "O -1.67 0.07 3.14", "O 3.19 0.22 3.22", "O 4.45 0.21 0.70"]}, {"method": "HSE06", "charge": 1, "stable_for_fermi_levels_eV": [0.42, 0.56], "net_spin_μB": 1, "structure": "One La lies on a 7-fold site of Hf, with 8 O at 2.30 to 2.78 Å. One Y lies on a 7-fold site of Hf, with 7 O at 2.11 to 2.36 Å. Those two atoms are 3.67 Å apart. Of the host's other atoms, these have drawn together: O–O from 2.52 to 1.45 Å and Hf–O from 3.25 to 2.28 Å. Its largest moments, in μB, are 0.59 on O and 0.35 on O.", "energy_eV": {"HSE06": 21343.452}, "of_which_Kumagai_Oba_correction_eV": -0.021, "nearest_atoms": ["La 0.02 -1.26 1.33", "Y -0.02 1.26 -1.33", "O 0.71 -0.65 -1.87", "O 1.51 2.32 -2.50", "O -1.29 2.71 -2.44", "O -1.07 1.13 0.63", "O 1.31 2.31 0.14", "O -1.94 0.16 -1.94", "O -1.30 -2.53 2.71", "O 1.94 -0.29 0.49", "O -1.27 2.51 0.23", "O -1.50 -2.54 0.02", "O 1.30 -2.88 0.07", "O 0.98 -0.23 3.35", "O 1.40 -2.78 2.70", "O -1.65 0.07 3.11", "O 3.20 0.20 3.17"], "next_state_found": {"method": "HSE06", "higher_by_eV": {"HSE06": 0.52}, "net_spin_μB": 1, "structure": "One La lies on a 7-fold site of Hf, with 8 O at 2.31 to 2.93 Å. One Y lies on a 7-fold site of Hf, with 7 O at 2.08 to 3.01 Å. Those two atoms are 3.60 Å apart. Of the host's other atoms, these have drawn together: O–O from 2.80 to 1.46 Å. Its largest moments, in μB, are 0.49 on O and 0.46 on O."}}, {"method": "HSE06", "charge": 0, "stable_for_fermi_levels_eV": [0.56, 1.1], "net_spin_μB": 0, "structure": "One La lies on a 7-fold site of Hf, with 8 O at 2.30 to 2.87 Å. One Y lies on a 7-fold site of Hf, with 7 O at 2.10 to 2.35 Å. Those two atoms are 3.70 Å apart. Of the host's other atoms, these have drawn together: O–O from 2.52 to 1.45 Å and Hf–O from 3.25 to 2.34 Å.", "energy_eV": {"HSE06": 21344.012}, "of_which_Kumagai_Oba_correction_eV": 0, "nearest_atoms": ["La 0.03 -1.25 1.36", "Y -0.03 1.25 -1.36", "O 0.72 -0.64 -1.89", "O 1.51 2.31 -2.53", "O -1.30 2.71 -2.46", "O -1.03 1.07 0.63", "O 1.31 2.29 0.13", "O -1.94 0.17 -1.97", "O -1.32 -2.54 2.70", "O 1.97 -0.32 0.50", "O 0.79 -0.38 3.41", "O -1.29 2.44 0.23", "O -1.50 -2.54 0.00", "O 1.31 -2.88 0.05", "O 1.42 -2.81 2.67", "O -1.77 0.10 3.14"], "next_state_found": {"method": "HSE06", "higher_by_eV": {"HSE06": 0.04}, "net_spin_μB": 0, "structure": "One La lies on a 7-fold site of Hf, with 8 O at 2.26 to 2.76 Å. One Y lies on a 7-fold site of Hf, with 7 O at 2.19 to 2.34 Å. Those two atoms are 3.78 Å apart. Of the host's other atoms, these have drawn together: Hf–O from 3.25 to 2.25 Å and O–O from 2.52 to 1.45 Å."}}, {"method": "HSE06", "charge": -1, "stable_for_fermi_levels_eV": null, "net_spin_μB": 1, "structure": "One La lies on a 7-fold site of Hf, with 8 O at 2.29 to 3.08 Å. One Y lies on a 7-fold site of Hf, with 7 O at 2.13 to 2.40 Å. Those two atoms are 3.72 Å apart. Its largest moments, in μB, are 0.56 on O and 0.35 on O.", "energy_eV": {"HSE06": 21345.341}, "of_which_Kumagai_Oba_correction_eV": 0.166}, {"method": "HSE06", "charge": -2, "stable_for_fermi_levels_eV": [1.1, 6.08], "net_spin_μB": 0, "structure": "One Y lies on a 7-fold site of Hf, with 7 O at 2.18 to 2.32 Å. One La lies on a 7-fold site of Hf, with 8 O at 2.22 to 2.89 Å. Those two atoms are 3.78 Å apart.", "energy_eV": {"HSE06": 21346.207}, "of_which_Kumagai_Oba_correction_eV": 0.476, "nearest_atoms": ["Y -1.41 -0.04 1.25", "La 1.41 0.04 -1.25", "O -0.41 1.65 0.30", "O 0.53 1.84 -2.21", "O 0.02 -1.11 2.58", "O -3.24 0.99 0.44", "O -2.02 0.96 3.20", "O 0.07 -1.26 0.03", "O -2.60 -1.51 -0.08", "O -2.71 -1.46 2.55", "O 3.40 1.01 -2.12", "O 2.13 0.97 0.82", "O 2.67 -1.54 -2.63", "O -0.19 -1.18 -2.63", "O 2.83 -1.49 0.06"], "next_state_found": {"method": "HSE06", "higher_by_eV": {"HSE06": 0.02}, "net_spin_μB": 0, "structure": "One La lies on a 7-fold site of Hf, with 8 O at 2.22 to 3.02 Å. One Y lies on a 7-fold site of Hf, with 7 O at 2.15 to 2.35 Å. Those two atoms are 3.54 Å apart."}}], "search": {"charges_tried": [-8, -7, -6, -5, -4, -3, -2, -1, 0, 1, 2], "r2SCAN_relaxations_in_the_small_cell": 608, "r2SCAN_relaxations_in_the_main_cell": 75, "HSE06_relaxations": 62}, "host_crystal": {"lattice": "relaxed in r²SCAN", "primitive_cell_Å": ["0.0000 5.0304 0.0000", "0.0000 0.0000 5.0591", "5.2463 0.0000 0.0000"], "atoms_Å": ["Hf 0.1704 1.1720 0.0018", "Hf 5.0759 3.8585 2.5313", "Hf 2.4527 1.1720 2.5313", "Hf 2.7936 3.8585 0.0018", "O 0.6975 2.1630 1.8247", "O 4.5489 2.8675 4.3542", "O 1.9257 2.1630 4.3542", "O 3.3206 2.8675 1.8247", "O 1.2181 4.8348 3.7957", "O 4.0283 0.1956 1.2662", "O 1.4051 4.8348 1.2662", "O 3.8412 0.1956 3.7957"], "static_permittivity_in_r2SCAN_xx_yy_zz": [19.2, 23.7, 22.0], "supercells": {"small": {"atoms": 96, "nearest_image_Å": 10.5}, "main": {"atoms": 144, "nearest_image_Å": 12.4, "matrix": [[-2, 1, -1], [1, -2, -1], [-1, -2, 1]], "k_point": [0.188, 0.187, -0.25]}, "large": {"atoms": 312, "nearest_image_Å": 16}}}, "notes_on_the_results": {"notes_with_values_in_HSE06_unless_they_name_another_method": ["In HSE06 this host's cell holds several electrons about 0.5 eV under the conduction band even around isovalent Zr, so a level within 0.7 eV of that band may be partly the host's own.", "La_Hf–Y_Hf(+2) has more bonds between the host's anions than at -2, so its further holes may be held by the rearranged host as much as by the defect.", "La_Hf–Y_Hf(+1) has more bonds between the host's anions than at -2, so its further holes may be held by the rearranged host as much as by the defect.", "As the cell gives it, La_Hf–Y_Hf would also take the charge -4 and -6 within 0.7 eV of the conduction band. That isn't counted, as those electrons may be the host's own, and so may those of any level as near to that band.", "La_Hf–Y_Hf(+2) has a state in which atoms of the host have joined or left their sites to take the further holes, which isn't counted. It would lie under the less positive charges for a Fermi level below 0.66 eV. The state that is given lies 0.34 eV above it.", "La_Hf(+2) has another spin within 0.1 eV, so its spin is undecided.", "As the cell gives it, La_Hf would also take the charge -3, -5 and -7 within 0.7 eV of the conduction band. That isn't counted, as those electrons may be the host's own, and so may those of any level as near to that band.", "La_Hf(-3) has a state in which atoms of the host have left their sites to take the further electrons, which isn't counted. It would lie under the more positive charges for a Fermi level above 5.87 eV.", "La_Hf(+1) has a state in which atoms of the host have joined or left their sites to take the further holes, which isn't counted. It would lie under the less positive charges for a Fermi level below 0.90 eV. The state that is given lies 0.47 eV above it.", "La_Hf(+2) has a state in which atoms of the host have joined or left their sites to take the further holes, which isn't counted. It would lie under the less positive charges for a Fermi level below 0.72 eV. The state that is given lies 0.47 eV above it.", "As the cell gives it, Y_Hf would also take the charge -5 within 0.7 eV of the conduction band. That isn't counted, as those electrons may be the host's own, and so may those of any level as near to that band.", "Y_Hf(+1) has a state in which atoms of the host have joined or left their sites to take the further holes, which isn't counted. It would lie under the less positive charges for a Fermi level below 0.81 eV. The state that is given lies 0.58 eV above it.", "Y_Hf(+2) has a state in which atoms of the host have joined or left their sites to take the further holes, which isn't counted. It would lie under the less positive charges for a Fermi level below 0.64 eV.", "In HSE06 the host traps a hole by itself, 0.30 eV from the band's edge, so a further one that a defect holds no more than 0.05 eV deeper isn't counted."]}, "run_times": ["search of many r²SCAN relaxations, four at a time, in the small cell, 13 runs (96 atoms): 1,296 to 4,268 s each on 16 vCPUs (AMD EPYC).", "r²SCAN relaxation, in the main cell, 76 runs: 77 to 691 s each on 8 vCPUs (AMD EPYC, Intel Xeon).", "HSE06 band edges, in the primitive cell (12 atoms): 27 s on 32 vCPUs (AMD EPYC).", "r²SCAN band edges, in the primitive cell, 2 runs (12 atoms): 8 to 29 s each on 32 vCPUs (AMD EPYC).", "HSE06 relaxation, in the main cell, 63 runs: 7 to 38 s each on one H100.", "r²SCAN relaxation, in the large cell, 8 runs: 5 to 23 s each on one H100.", "PBE0 relaxation, in the main cell, 8 runs: 6 to 15 s each on one H100.", "PBE0 band edges, in the primitive cell (12 atoms): 25 s on 32 vCPUs (AMD EPYC)."]}